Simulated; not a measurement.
{"formula": "Ni3Rh2Se8", "space_group": "C2/m", "property": "orbital make-up of the electronic states", "method": {"name": "r²SCAN, with Löwdin's projections of the states", "program": "our DFT code", "known_error": "In our tests on 61 crystals, our DFT code and VASP agreed within 0.05 eV on a centre and 1 point on a share nine times in ten, but another choice of orbitals often changes a share by 10 to 60% of itself, and typically moves a centre by 0.1 eV, or by 0.3 for an early metal's d and 0.7 for a metal's p."}, "notes": ["Our DFT code projects the states on free atoms' orbitals, made orthogonal by Löwdin's method, and our own script averages over energy, so counts and shares are approximate.", "A shell's centre is the mean energy of the middle 80% of its filled states, over all its element's atoms, and its marks are the means around their 10% and 90% points. Its count includes its share of the bonds, so a formally empty shell has one too.", "Energies are from the Fermi level, and states are counted down to −12 eV, or −17 for Se 4p. A shell may have gaps between its marks, so its centre is a mean and needn't be a level. Weight in a distant band can pull a mark far out, and the centre too.", "Densities of states are of both spins, and are converged to about 5%, except beside narrow peaks and in dips. Those at the Fermi level are averaged over about 0.1 eV, so beside a steep edge they take in its tail.", "The rest of the states lies in shells that aren't named, such as most elements' outer s, or in no orbital, as between the atoms. Most metals' empty p shells aren't projected on, so their neighbours' counts and shares take in part of that weight.", "These states are calculated without spin–orbit coupling, which would split Se 4p.", "The remaining notes are on the crystal's structure and ground state.", "Without a U, r²SCAN can turn an insulating sulfide or selenide with moments into a metal, as r²SCAN did GaV₄S₈ in our tests, though most such metals had no gap in HSE06 either.", "r²SCAN can give a metal moments that are too large, or that the real one lacks, and can choose the wrong order."], "structure": {"cell": {"a": 10.714, "b": 7.26, "c": 6.181, "beta": 89.74}, "sites": [["Ni", "2a", 0, 0, 0], ["Ni", "4h", 0, 0.2491, 0.5], ["Rh", "4i", 0.2737, 0, 0.9654], ["Se", "4i", 0.1158, 0, 0.3293], ["Se", "4i", 0.3747, 0, 0.6194], ["Se", "8j", 0.1254, 0.2399, 0.8411]], "relaxed_in": "r²SCAN", "starting_structure": "a calculated one from the Alexandria database"}, "values": {"filled_shells": {"Ni 3d": {"electrons_per_atom": 8.6, "centre_eV": -2.63, "lower_mark_eV": -4.5, "upper_mark_eV": -1.3}, "Rh 4d": {"electrons_per_atom": 8.0, "centre_eV": -2.93, "lower_mark_eV": -5.4, "upper_mark_eV": -1.0}, "Se 4p": {"electrons_per_atom": 4.3, "centre_eV": -3.8, "lower_mark_eV": -6.2, "upper_mark_eV": -0.9}}, "states_at_the_fermi_level_per_eV_per_atom": 0.39, "mean_states_per_eV_per_atom_in_ranges_from_the_fermi_level": {"−1.5 to 0 eV": 0.64, "−0.3 to 0 eV": 0.41, "0 to 0.3 eV": 0.43, "0 to 1.5 eV": 0.54}, "shares_at_the_fermi_level_percent": {"Se 4p": 57, "Ni 3d": 20, "Rh 4d": 18, "the rest": 5}, "states_at_the_fermi_level_per_eV_per_atom_of_its_element": {"Ni 3d": 0.33, "Rh 4d": 0.45, "Se 4p": 0.36}}, "ground_state": {"method": "r²SCAN", "program": "our DFT code", "energy_above_hull_meV_per_atom": 87, "magnetic_order": "antiferromagnetic"}, "notes_on_the_results": {"notes": ["Within 1.5 eV of the Fermi level the density of states, per eV and atom and averaged over about 0.1 eV, is highest (1.04) at the lower end of that range. Within 1.5 eV of the Fermi level it is lowest (0.36) at −0.05 eV."]}, "run_times": {"this_property": ["Our DFT code, r²SCAN single point with density of states (26 atoms, 108 k-points, 726-point k-mesh for the density of states, spin-polarised): 5.3 min on 16 vCPUs (Intel Xeon)."]}}